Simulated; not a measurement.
{"formula": "TiNb14Al", "space_group": "P4/mmm", "property": "electric field gradients and quadrupole couplings", "method": {"name": "r²SCAN", "program": "dft", "known_error": "In our tests on 74 crystals, 83 quadrupole couplings of various elements lay typically 10% from the measured ones, and within 25% four times in five, though small ones can be far off."}, "notes": ["The gradients are for atoms at rest. Vzz is the tensor's principal value of largest size. A coupling is the size of eQVzz/h, for the isotope's tabulated quadrupole moment Q (Stone, IAEA, INDC(NDS)-0833, 2021). A site's number counts its element's sites in the structure's order."], "caution": "Some of these results are doubtful; see the notes after them.", "structure": {"cell": {"a": 6.6, "c": 6.558}, "sites": [["Ti", "1a", 0, 0, 0], ["Nb", "1b", 0, 0, 0.5], ["Nb", "1d", 0.5, 0.5, 0.5], ["Nb", "2e", 0, 0.5, 0.5], ["Nb", "2f", 0, 0.5, 0], ["Nb", "8r", 0.2483, 0.2483, 0.2543], ["Al", "1c", 0.5, 0.5, 0]], "relaxed_in": "r²SCAN", "starting_structure": "a calculated one from the Alexandria database"}, "values": {"sites": {"Ti": {"Vzz_1e21_V_per_m2": -0.05, "asymmetry": 0.0, "isotope": "49Ti", "quadrupole_coupling_size_MHz": 0.321, "highest_NQR_line_MHz": 0.069}, "Nb1": {"Vzz_1e21_V_per_m2": 0.94, "asymmetry": 0.0, "isotope": "93Nb", "quadrupole_coupling_size_MHz": 7.28, "highest_NQR_line_MHz": 1.21}, "Nb2": {"Vzz_1e21_V_per_m2": 7.15, "asymmetry": 0.0, "isotope": "93Nb", "quadrupole_coupling_size_MHz": 55.4, "highest_NQR_line_MHz": 9.23}, "Nb3": {"Vzz_1e21_V_per_m2": -1.15, "asymmetry": 0.4, "isotope": "93Nb", "quadrupole_coupling_size_MHz": 8.92, "highest_NQR_line_MHz": 1.47}, "Nb4": {"Vzz_1e21_V_per_m2": 6.34, "asymmetry": 0.1, "isotope": "93Nb", "quadrupole_coupling_size_MHz": 49.0, "highest_NQR_line_MHz": 8.17}, "Nb5": {"Vzz_1e21_V_per_m2": 1.76, "asymmetry": 0.75, "isotope": "93Nb", "quadrupole_coupling_size_MHz": 13.6, "highest_NQR_line_MHz": 2.16}, "Al": {"Vzz_1e21_V_per_m2": -0.12, "asymmetry": 0.0, "Vzz_axis": "along c", "isotope": "27Al", "quadrupole_coupling_size_MHz": 0.415, "highest_NQR_line_MHz": 0.125}}}, "ground_state": {"method": "r²SCAN", "program": "dft", "energy_above_hull_meV_per_atom": 39, "magnetic_order": "none"}, "notes_on_the_results": {"notes": ["At Al, a coarser mesh of k-points changes the gradient by 7%.", "By Löwdin's projections, Al's p orbital along the axis of Vzz holds 0.83 electrons, and the two across it 0.82 each on average. These counts move charge from anions to cations, so they compare only between sites with like neighbours, and to about 0.03 electron. In our tests an imbalance of under 0.2 electron followed the gradient poorly.", "At Ti, Nb1, Nb2, Nb3, Nb4 and Nb5, a coarser mesh of k-points may change the gradient by up to a quarter, or by 0.04 × 10²¹ V/m² where it is small."]}, "run_times": {"this_property": ["r²SCAN single point with electric field gradients (16 atoms, 640 k-points): 15 s on 16 vCPUs (AMD EPYC).", "r²SCAN single point with electric field gradients (16 atoms, 320 k-points): 33 s on 4 vCPUs (AMD EPYC).", "r²SCAN single point (16 atoms, 686 k-points): 23 s on 16 vCPUs (AMD EPYC).", "Together these used 12 vCPU-minutes."]}}